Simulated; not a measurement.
{"formula": "Sr2Pb", "space_group": "Pnma", "property": "elastic stiffness", "method": {"name": "r²SCAN, from the stresses under strains of about 1% with the atoms relaxed, at 0 K", "program": "dft", "known_error": "In our tests of r²SCAN on semiconductors and insulators without moments, the bulk modulus was typically 6% from the measured one (167 crystals), and the shear modulus 4%, mostly too high (57)."}, "notes": ["The constants are the independent ones, in Voigt's notation, with x along a and y in the plane of a and b.", "The first three moduli are a polycrystal's, as Hill's means of Reuss's and Voigt's bounds, and they give the sound speeds and the Debye temperature. The hydrostatic bulk modulus is a single crystal's, in the limit of zero pressure. The minimum conductivity is Cahill's estimate of what vibrations alone would carry in the same solid fully disordered, at high temperature, and isn't the crystal's.", "An elastically stable crystal can still have unstable vibrations.", "The values leave out spin–orbit coupling.", "The remaining notes are on the crystal's structure and ground state.", "The ground state's two gaps alone don't show whether spin–orbit coupling has inverted the bands.", "Without spin–orbit coupling, the gap in r²SCAN of a compound of Pb, Bi or Po can be far wider than the real one, as it is in PbTe and Bi₂Te₃.", "With spin–orbit coupling a gap in r²SCAN is usually too narrow, unless the bands are inverted, so it needn't be nearer the real one than the gap without."], "structure": {"cell": {"a": 8.518, "b": 5.429, "c": 10.152}, "sites": [["Sr", "4c", 0.0198, 0.25, 0.1797], ["Sr", "4c", 0.1548, 0.25, 0.575], ["Pb", "4c", 0.2517, 0.25, 0.895]], "relaxed_in": "r²SCAN", "starting_structure": "a measured one from the Crystallography Open Database"}, "values": {"bulk_modulus_GPa": 25.3, "shear_modulus_GPa": 15.1, "young_modulus_GPa": 37.7, "poisson_ratio": 0.25, "elastically_stable": true, "elastic_constants_GPa": {"C11": 32.6, "C12": 16.8, "C13": 14.0, "C22": 48.7, "C23": 21.7, "C33": 48.4, "C44": 14.5, "C55": 14.6, "C66": 22.7}, "density_g_per_cm3": 5.41, "hydrostatic_bulk_modulus_GPa": 24.5, "bulk_modulus_bounds_GPa": [24.5, 26.1], "shear_modulus_bounds_GPa": [14.6, 15.5], "universal_anisotropy_index": 0.37, "bulk_over_shear_modulus": 1.68, "young_moduli_along_x_y_z_GPa": [25.7, 35.1, 37.1], "linear_compressibilities_along_x_y_z_per_TPa": [21.9, 8.25, 10.6], "longitudinal_sound_speed_km_per_s": 2.9, "transverse_sound_speed_km_per_s": 1.67, "mean_sound_speed_km_per_s": 1.85, "debye_temperature_K": 162, "minimum_lattice_thermal_conductivity_W_per_m_K": 0.3}, "ground_state": {"method": "r²SCAN", "program": "dft", "energy_above_hull_meV_per_atom": 0, "magnetic_order": "none"}, "run_times": {"this_property": ["r²SCAN relaxation in a fixed cell for the elastic constants, 3 runs (12 atoms, 728 k-points): from 83 s (3 steps) to 6.2 min (5 steps) on 16 vCPUs, summing to 9.6 min.", "r²SCAN relaxation in a fixed cell for the elastic constants, 3 runs (12 atoms, 728 k-points): from 24 s (3 steps) to 32 s (5 steps) on one H100 GPU, summing to 88 s.", "Together these used 2.6 vCPU-hours and 88 s of an H100."]}}